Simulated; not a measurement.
{"formula": "Zn2Ta2O7", "space_group": "C2/c", "property": "band gap under pressure", "method": {"name": "r²SCAN, from cells of slightly less and more volume with the shape and atoms relaxed, at 0 K", "program": "dft", "known_error": "In our tests of r²SCAN on nine mostly stiff crystals without moments, the gap's dE/d ln V was on average 1.0 eV from the measured one and its dE/dP 7 meV per GPa, though a soft crystal's error per GPa can be many times that."}, "notes": ["The slopes leave out spin–orbit coupling, which can change them.", "The remaining notes are on the crystal's structure and ground state.", "In a wide-gap oxide of Ti, V, Nb, Ta, Mo or W, the gap in r²SCAN is typically 0 to 15% below the measured edge of absorption, by our tests."], "caution": "Some of these results are doubtful; see the notes after them.", "structure": {"cell": {"a": 6.713, "b": 8.558, "c": 11.084, "beta": 111.13}, "sites": [["Zn", "8f", 0.203, 0.0646, 0.4962], ["Ta", "8f", 0.3002, 0.2179, 0.804], ["O", "4e", 0, 0.7502, 0.25], ["O", "8f", 0.1121, 0.1172, 0.0777], ["O", "8f", 0.1547, 0.2945, 0.3586], ["O", "8f", 0.186, 0.4738, 0.1236]], "relaxed_in": "r²SCAN", "starting_structure": "a guess, made by putting other elements into another crystal's structure, and relaxing or resizing it with learned potentials"}, "values": {"gap_slope_with_pressure_meV_per_GPa": -33.2, "gap_slope_with_log_volume_eV": 2.42, "least_direct_gap_slope_with_log_volume_eV": null, "hydrostatic_bulk_modulus_GPa": 72.7}, "ground_state": {"method": "r²SCAN", "program": "dft", "energy_above_hull_meV_per_atom": 77, "band_gap_eV": 4.24, "band_gap_with_spin_orbit_eV": 4.22, "magnetic_order": "none"}, "notes_on_the_results": {"notes": ["With 2% less and more volume (steps of 0.02 in ln V), and the shape and atoms relaxed, the pressure changes by +1.50 and −1.40 GPa, which is a bulk modulus of 72.7 GPa. Each 1% of volume changes a by −0.07%, b by 0.66% and c by 0.40%, and the angles too.", "The r²SCAN gap changes by −45 meV when squeezed and by +51 meV when stretched, so dE/d ln V is 2.42 eV and dE/dP is −33.2 meV per GPa.", "The least direct gap changes by −5 meV when squeezed and by +27 meV when stretched. Those make no single slope. The squeezed side alone gives a dE/d ln V of 0.26 eV and the stretched side 1.34, and neither counts as a result.", "In this method a strain lowers the structure's energy, so it is mechanically unstable, and these results are for it with its symmetry kept.", "The remaining notes are on the crystal's structure and ground state.", "The crystal's relaxation moved far from the starting structure.", "Learned potentials relaxed some other structures of this formula and put them higher, and DFT didn't calculate them, so one may still be lower."]}, "run_times": {"this_property": ["r²SCAN relaxation in a fixed cell, 7 runs (22 atoms, 147 k-points): from 17 s (3 steps) to 34 s (6 steps) on 16 vCPUs (AMD EPYC), summing to 3.0 min.", "r²SCAN single point with band energies, 3 runs (22 atoms, bands at 56 k-points): from 11 s (45 k-points) to 13 s (32 k-points) on 16 vCPUs (AMD EPYC), summing to 35 s.", "Together these used 57 vCPU-minutes."]}}